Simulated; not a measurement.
{"formula": "Mg2Ti", "space_group": "P-3m1", "property": "optical response and colour of a metal", "method": {"name": "r²SCAN", "program": "dft", "known_error": "In our tests on 21 metals, its reflectance near 633 nm missed the measured one by 4 percentage points in the median, but by 19 to 28 in copper, TiN and AuAl₂, and in an earlier test by 38 in VN."}, "notes": ["The spectrum is that of independent particles, without local fields or spin–orbit coupling. The free electrons' damping isn't calculated, but taken as 0.1 eV. The transitions between bands are smeared by 0.1 eV, and their lifetimes, which would smooth peaks and dips, are left out.", "A reflectance is a flat surface's at normal incidence, and the colour is that of its mirror reflection in daylight. They and ε are means over polarisations. The film is free-standing and has that mean ε, and the sunlight is AM1.5G. The sphere is far smaller than the wavelength, and a value for a range is a mean over photon energy.", "These are the figures of the magnetic order that is given, and can change much with that order. The plasma energy and colour can be far off if the moments are false.", "The lowest plasmon is taken as the first energy at which ε₁ rises through zero with an ε₂ under 2, or under 5 if that zero is sharp. The strongest peak of energy loss can lie far higher. Over 8 eV ε₁ often grazes zero, so the plasmon can be many eV wide, and another zero could have counted. Its energy hasn't been tested against measurement."], "caution": "The crystal's structure or ground state is in some doubt; see the notes after the results.", "structure": {"cell": {"a": 3.071, "c": 14.984}, "sites": [["Mg", "2d", "1/3", "2/3", 0.0869], ["Mg", "2d", "1/3", "2/3", 0.739], ["Ti", "2d", "1/3", "2/3", 0.4281]], "relaxed_in": "r²SCAN", "starting_structure": "a calculated one from the Open Quantum Materials Database"}, "values": {"unscreened_plasma_energy_of_free_electrons_eV": 3.51, "least_unscreened_plasma_energy_over_polarisations_eV": 1.24, "polarisation_of_plasmon_and_onset": "across c", "lowest_plasmon_eV": 12.93, "interband_onset_eV": null, "reflectance_percent": {"450 nm": 76, "550 nm": 76, "633 nm": 80, "650 nm": 81}, "permittivity_at_633_nm": {"ε1": -28, "ε2": 23}, "interband_ε2": {"0.5 eV": 77, "0.75 eV": 66, "1 eV": 41, "1.25 eV": 55, "1.5 eV": 63, "2 eV": 21, "3 eV": 9.0, "5 eV": 2.4}, "plasmonic_quality_−ε1/ε2_at_633_nm": 1.2, "colour_CIELAB": {"L*": 90, "a*": 1, "b*": 2, "C*": 2}, "sunlight_absorbed_by_an_opaque_piece_percent": 26, "daylight_through_a_10_nm_film_percent": 19, "width_of_hyperbolic_range_eV": 0.08, "absorption_of_a_small_sphere_in_water_um2_per_um3": {"400 to 700 nm": 12, "700 to 1350 nm": 2.6}, "mean_interband_ε2_from_800_to_2500_nm": 59}, "ground_state": {"method": "r²SCAN", "program": "dft", "energy_above_hull_meV_per_atom": 55, "magnetic_order": "antiferromagnetic", "kind_of_order_is_decided_in_this_method": false}, "notes_on_the_results": {"notes": ["The free electrons' plasma energy is 3.51 eV (4.2 across c and 1.2 along c). The plasmon is given for light polarised across c, where the crystal conducts best. That polarisation's ε₁ first rises through zero at 1.04 eV, but with an ε₂ of 32 that is too damped to count as a plasmon. The lowest zero that is sharp, or has little loss, is the plasmon at 12.93 eV.", "Up to 8 eV, the mean ε₂ of the transitions between bands has a local peak of 64 at 1.4 eV. For light polarised across c, the ε₂ of the transitions between bands is already over 1 at 0.3 eV, the lowest energy that is looked at, so no onset is given. A clear window, in which it stays under 1 just above the plasmon, is looked for only where the plasmon lies under 5 eV.", "At 633 nm, depending on the polarisation, it reflects 81% across c and 78% along c, a contrast of 4 points by the unrounded values.", "The absorption of a small sphere of it in water has no strong, clear peak between 0.5 and 5 eV, but rises to 193 μm² per μm³ by 5 eV. The sphere's plasmon needs ε₁ near −3.5 and a small ε₂.", "From 0.37 eV to 0.45 eV the crystal is hyperbolic: ε₁ is negative for one polarisation and positive for another, and in both larger in size than ε₂. The loss matters least at 0.40 eV, where ε is −131 + 126i across c and 106 + 69i along c. Its lower end is set by the negative ε₁, and just beyond it ε is −160 + 161i across c. Its upper end is set by the negative ε₁, and just beyond it ε is −95 + 95i across c.", "The remaining notes are on the crystal's structure and ground state.", "Learned potentials relaxed some other structures of this formula and put them higher, and DFT didn't calculate them, so one may still be lower.", "The magnetic order is undecided, since the lowest states are too close to rank with confidence. Only some starts reach its moments, and DFT often gives such a metal moments that the real one lacks, so this one's may not be real."]}, "run_times": {"this_property": ["r²SCAN single point with independent-particle optics (6 atoms, 972 k-points, 80 bands, k·p interpolation between the k-points, spin-polarised): 3.2 min on 4 vCPUs (AMD EPYC)."]}}